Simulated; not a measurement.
{"film": "amorphous In–Ga–Zn oxide (In:Ga:Zn = 3:1:1)", "defect": "one H in an oxygen vacancy", "method": "Plane-wave PAW DFT in VASP 6.6.1, with the potentials In_d, Ga_d_GW, Zn, O and H, at 450 eV, in a periodic amorphous cell of about 72 metal atoms, made self-consistent at the one k-point (¼, ¼, ¼). Each run begins with a rough one in PBEsol, which in a charged cell gives a BRMIX warning, as it starts from neutral atoms. Every run is a single point at a structure that r²SCAN relaxed in our DFT code, in a cell that a learned potential had quenched. A defect's structure is a minimum from a search about one site. It needn't be the lowest there, nor its charge the stable one. The cell has one defect for about 100 O, and a uniform background cancels any charge. Its O are matched to the perfect film's by the least movement, which also names any vacant site, and a distance from the defect is from the nearest of that site and its H. r²SCAN and LAK are meta-GGAs, and HSE06 is a screened hybrid. A quadrupole coupling, as NMR sees it, is C_Q = eQV_zz/h, where V_zz is the largest principal value in size of the electric field gradient at the nucleus, with the atoms at rest and no spin. η is that tensor's asymmetry, from 0 to 1, and near 1 the sign of C_Q means little. Q is 2.85783 for ²H, −25.58 for ¹⁷O, 772 for ¹¹⁵In, 107 for ⁷¹Ga and 122 for ⁶⁷Zn, in mb (Pyykkö, Mol. Phys. 116, 1328, 2018), the last good to 8%. The cores are frozen, so their polarisation is left out. The atoms described are any H, any hydroxyl's O, the nearest metal to any H on metal and, where electrons are trapped, the nearby metal or pair of metals whose spheres gain most s electrons in r²SCAN. Beside an H, those must also match the metals that hold the electrons in our DFT code. If that leaves no O or no metal, the most changed one is added, which is that within 4 Å whose 1s level the defect moves most, up or down. In, Ga and Zn count as bonded to O within 2.65, 2.35 and 2.5 Å, and to H within 2.45, 2.2 and 2.25, and H to O within 1.3.", "film's_making": "The film is modelled by 8 cubic, periodic and stoichiometric cells of 168 atoms, with no surface and no hydrogen of their own. A learned potential cooled each from a melt, at 10 K/ps from 1,900 to 700 K, at no pressure. r²SCAN relaxed the cells to zero pressure, though a cube keeps a shear stress of about 1 GPa, and aged them: it put a vacancy (neutral, and +2) or a proton at each O, or a hydride beside each metal atom, relaxed, undid that and relaxed again, and kept any form that was over 0.04 eV lower with no O–O or metal–metal bond. A wider search can still find lower ones. A sputtered or ALD film isn't made so, and its structure may differ.", "known_errors": "Against PySCF's r²SCAN with all electrons in 11 small molecules, the gradients at In, Ga and Zn were on average 10 to 12% too small with the usual potentials, and 2 to 4% with semicore ones, which free the next s and p shells. With either they were about 4% too small at O, and 3% too large at H. In four cells of amorphous InGaZnO₄, semicore potentials raised In's by 10%, Ga's by 9% and Zn's by 4%. No value here is corrected for that. In five defects' cells with the usual potentials, a cutoff of 600 eV or four k-points moved an element's in r²SCAN by under 1% on average. No larger cell was tried, and no second code has repeated a film.", "lab_check": "Against seven measured couplings of Zn, Ga and O in crystalline oxides and hydroxides, r²SCAN's median miss was 20%, which misses our bar of 15%, LAK's 20% and HSE06's 18%. r²SCAN's were 20 to 26% too small at three Ga, 43% at the one Zn, and up to 17% too large at three O. With semicore potentials, which we tried afterwards, its median miss was 18%. We found none at In or H, or in a film.", "series": "Quadrupole couplings: single H atoms in oxygen vacancies in amorphous In–Ga–Zn oxide (In:Ga:Zn = 3:1:1)", "cell": {"name": "cell 3, site 118, from a later search", "atoms_with_no_defect": "In42 Ga14 Zn14 O98", "side_Å": 13.0, "film's_density_g/cm³": 6.27}, "charge": "−1", "hydrogen_is": "H on metal", "metals_about_the_vacant_site_in_the_perfect_film": "In2Zn2", "atoms_within_4_Å_of_the_defect_or_described_below,_by_their_numbers_in_this_cell,_xyz_in_Å": "the vacant site: -0.79 -0.08 0.21; H 167: 0.00 0.00 0.00; Zn 59: 0.67 0.32 1.42; Zn 69: -0.82 0.16 -1.46; In 22: -3.09 0.34 -0.27; Zn 65: -1.52 -1.60 2.02; O 114: 1.84 -1.69 0.72; O 156: -1.29 -2.63 0.32; O 92: 2.41 1.15 0.92; In 41: 1.12 -2.22 -1.36; O 149: 0.35 1.26 -2.57; O 121: 0.05 -0.78 2.92; O 129: -0.71 -1.70 -2.29; O 83: -0.05 3.02 -0.25; O 101: 2.39 -0.57 -1.78; O 147: -3.21 -0.54 1.98; O 138: 0.19 2.10 2.28; O 87: -2.73 2.13 1.29; Ga 46: -2.16 -2.57 -1.33; Ga 45: 1.75 2.75 0.22; Ga 42: -1.10 3.02 1.34; O 130: -3.56 -1.42 -1.44; Ga 51: 2.16 1.06 -2.60; Ga 43: -0.36 2.87 -2.10; In 19: 3.60 -0.60 -0.08; O 80: -2.11 2.49 -2.45; O 152: 2.64 2.59 -1.51", "about_this_form": ["In r²SCAN this form's highest filled level lies over the conduction edge or within 0.3 eV of it, so in a larger cell the band may take its electrons.", "The perfect film here is a lower form of the cell, to which the search for this defect led.", "Its H is bonded as at charge +1, and metals nearby trap the two further electrons. Except in Ga-rich films with no In, such forms nearly always lie over their site's form at +1 in HSE06, even with the Fermi level at the conduction edge.", "The film doesn't go back once this defect is undone, so its changes include a lasting rearrangement."], "nuclei": [{"nucleus": "²H of atom 167", "is": "an H on metal", "neighbours_(and_how_many_O_each_metal_has)": "Zn at 1.60 Å (4 O), Zn at 1.68 Å (2 O); nearest O at 2.60 and 2.82 Å", "C_Q_MHz": {"r²SCAN": 0.1, "LAK": 0.103, "HSE06": 0.104}, "η": {"r²SCAN": 0.06, "LAK": 0.06, "HSE06": 0.05}}, {"nucleus": "¹⁷O of atom 121", "is": "the most changed O within 4 Å", "neighbours_(and_how_many_O_each_metal_has)": "Zn at 1.96 Å (4 O), Zn at 1.96 Å (4 O), Zn at 1.98 Å (4 O), In at 2.14 Å (6 O)", "from_the_defect_Å": 2.92, "in_the_perfect_film": "Zn at 1.92 Å (4 O), Zn at 1.97 Å (5 O), Zn at 1.98 Å (5 O), In at 2.13 Å (6 O)", "moved_from_there_Å": 0.09, "in_the_perfect_film_in_r²SCAN": {"C_Q_MHz": 2.1, "η": 0.18}, "C_Q_MHz": {"r²SCAN": 2.97, "LAK": 2.85, "HSE06": 3.04}, "η": {"r²SCAN": 0.17, "LAK": 0.18, "HSE06": 0.12}}, {"nucleus": "⁶⁷Zn of atom 59", "is": "the nearest metal to an H on metal", "neighbours": "O at 1.96, 1.99, 2.04 and 2.43 Å; H at 1.60 Å; nearest metal Ga at 2.91 Å", "from_the_defect_Å": 1.6, "in_the_perfect_film": "O at 1.96, 1.97, 1.99, 2.01 and 2.41 Å; nearest metal Zn at 2.88 Å", "moved_from_there_Å": 0.22, "in_the_perfect_film_in_r²SCAN": {"C_Q_MHz": 12.3, "η": 0.91}, "C_Q_MHz": {"r²SCAN": 18.3, "LAK": 18.9, "HSE06": 18.9}, "η": {"r²SCAN": 0.35, "LAK": 0.34, "HSE06": 0.34}}, {"nucleus": "¹¹⁵In of atom 22", "is": "a metal with a share of the trapped electrons", "neighbours": "O at 2.11, 2.17, 2.40 and 2.42 Å; nearest metal Zn at 2.57 Å", "from_the_defect_Å": 2.39, "in_the_perfect_film": "O at 2.07, 2.13, 2.17, 2.21 and 2.31 Å; nearest metal Zn at 3.16 Å", "moved_from_there_Å": 0.33, "s_electrons_gained_in_r²SCAN": 0.22, "in_the_perfect_film_in_r²SCAN": {"C_Q_MHz": 379, "η": 0.19}, "C_Q_MHz": {"r²SCAN": 350, "LAK": -354, "HSE06": 368}, "η": {"r²SCAN": 0.94, "LAK": 0.98, "HSE06": 0.97}}, {"nucleus": "⁶⁷Zn of atom 69", "is": "a metal with a share of the trapped electrons", "neighbours": "O at 1.95 and 2.04 Å; H at 1.68 Å; nearest metal In at 2.57 Å", "from_the_defect_Å": 1.68, "in_the_perfect_film": "O at 1.91, 1.92, 1.95 and 2.27 Å; nearest metal In at 2.95 Å", "moved_from_there_Å": 2.44, "s_electrons_gained_in_r²SCAN": 0.09, "in_the_perfect_film_in_r²SCAN": {"C_Q_MHz": 30.5, "η": 0.61}, "C_Q_MHz": {"r²SCAN": -13.6, "LAK": -14.4, "HSE06": -14.9}, "η": {"r²SCAN": 0.42, "LAK": 0.35, "HSE06": 0.29}}], "other_atoms_within_4_Å": {"columns": "the atom (and its neighbours), its distance from the defect in Å, C_Q in MHz in the perfect film in r²SCAN, the same here in r²SCAN, LAK and HSE06, and η here in r²SCAN", "rows": ["Zn 65 (4 O, was 5 O) 2.47 11.3 8.9 9.1 9.1 0.86", "O 114 (In4Zn) 2.60 -1.98 -3.19 -3.11 -3.31 0.22", "O 156 (InGaZn, was In2GaZn) 2.61 -4.31 5.35 5.05 5.53 0.54", "O 92 (In2GaZn) 2.82 -2.55 -2.60 -2.53 -2.73 0.35", "In 41 (5 O, was 6 O) 2.84 -159 -97 -96 -99 0.62", "O 149 (Ga2Zn) 2.88 5.23 4.43 4.11 4.56 0.67", "O 129 (In2GaZn) 2.94 2.48 1.55 1.51 1.71 0.66", "O 83 (Ga3) 3.03 6.24 6.05 5.65 6.23 0.05", "O 101 (In3Ga, was In2Ga) 3.04 4.41 3.68 3.43 3.85 0.53", "O 147 (In2GaZn) 3.04 2.01 1.92 1.74 2.07 0.83", "O 138 (InGaZn) 3.11 4.21 3.97 3.67 4.15 0.79", "O 87 (In3Ga) 3.13 2.10 2.74 2.67 3.03 0.98", "Ga 46 (4 O) 3.23 11.4 16.6 16.6 17.5 0.33", "Ga 45 (4 O) 3.26 23.5 23.2 23.4 24.0 0.44", "Ga 42 (4 O) 3.31 15.1 16.4 16.4 17.0 0.68", "O 130 (InGaZn) 3.50 4.66 4.42 4.30 4.86 0.31", "Ga 51 (4 O) 3.54 15.9 -22.6 -22.6 -23.4 0.67", "Ga 43 (4 O) 3.57 13.1 -11.7 -11.7 -12.1 0.67", "In 19 (6 O) 3.65 -210 -170 -168 -177 0.80", "O 80 (InGaZn) 3.92 -2.61 -3.69 -3.59 -3.96 0.61", "O 152 (In2Ga2) 4.00 -2.27 -1.99 -1.90 -2.00 0.48"]}, "run_times": ["r²SCAN ground state, with core levels and field gradients, in VASP, 2 runs (168 atoms): 654 to 845 s each on 16 vCPUs (AMD EPYC).", "LAK ground state, with core levels and field gradients, in VASP (168 atoms): 681 s on 16 vCPUs (Intel Xeon).", "HSE06 ground state, with core levels and field gradients, in VASP (168 atoms): 2,692 s on 16 vCPUs (Intel Xeon)."]}